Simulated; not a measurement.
{"formula": "Fe3Co4Ge2", "space_group": "P-3m1", "property": "Raman spectrum", "method": {"name": "harmonic modes at Γ, from force constants by displacements in r²SCAN", "program": "The DFT code, with our own scripts for the modes and their symmetries", "known_error": "In our tests on 8 metals, half of 23 measured Raman lines were met within 2.1%, but three were 13 to 15% off."}, "notes": ["Only a few kinds of bond are examined in naming a mode's motion, so it may also stretch others.", "The lines' areas aren't calculated.", "Scattering by magnons is left out.", "The k-points can move a metal's low modes far: in our tests a denser mesh raised one by half in one metal, and made a large imaginary one real in another.", "The remaining notes are on the crystal's structure and ground state.", "r²SCAN puts the magnetic metals Cr, Fe and Co too low in energy beside many of their compounds, so one that has been made can seem unstable, most of all where that element is among its competing phases.", "r²SCAN can give a metal moments that are too large, or that the real one lacks, and can choose the wrong order."], "caution": "Some of these results are doubtful; see the notes after them.", "values": {"lines_allowed_by_symmetry": 8, "strongest_line_cm-1": null, "strongest_line_percent_of_area": null, "strongest_line_efficiency_1e-9_per_cm_per_sr": null, "total_efficiency_1e-9_per_cm_per_sr": null, "lines": [{"frequency_cm-1": 122, "symmetry": "Eg", "kinetic_energy_and_motion": "Ge 54%, Co 42%"}, {"frequency_cm-1": 183, "symmetry": "A1g", "kinetic_energy_and_motion": "Ge 67%, Fe 19%; stretches Fe–Ge"}, {"frequency_cm-1": 224, "symmetry": "A1g", "kinetic_energy_and_motion": "Co 76%"}, {"frequency_cm-1": 226, "symmetry": "Eg", "kinetic_energy_and_motion": "Co 71%, Fe 17%; stretches Co–Ge"}, {"frequency_cm-1": 252, "symmetry": "A1g", "kinetic_energy_and_motion": "Co 86%; stretches Co–Ge"}, {"frequency_cm-1": 254, "symmetry": "Eg", "kinetic_energy_and_motion": "Fe 79%, Co 21%"}, {"frequency_cm-1": 258, "symmetry": "Eg", "kinetic_energy_and_motion": "Co 66%, Ge 34%; stretches Co–Ge"}, {"frequency_cm-1": 279, "symmetry": "A1g", "kinetic_energy_and_motion": "Fe 70%, Co 25%; stretches Fe–Ge"}], "optical_modes_by_where_symmetry_allows_them": {"Raman": "4A1g + 4Eg", "infrared": "4A2u + 4Eu"}}, "structure": {"cell": {"a": 4.019, "c": 7.465}, "sites": [["Fe", "1a", 0, 0, 0], ["Fe", "2d", "1/3", "2/3", 0.4375], ["Co", "2c", 0, 0, 0.3322], ["Co", "2d", "1/3", "2/3", 0.1077], ["Ge", "2d", "1/3", "2/3", 0.7775]], "relaxed_in": "r²SCAN", "starting_structure": "a calculated one from the Alexandria database"}, "ground_state": {"method": "r²SCAN", "program": "dft", "energy_above_hull_meV_per_atom": 33, "magnetic_order": "ferromagnetic"}, "notes_on_the_results": {"notes": ["In r²SCAN the crystal has no gap, so any laser would be in resonance.", "A separate calculation of its harmonic spectrum, by frozen waves, found no imaginary mode at its own wavevectors."]}, "run_times": {"this_property": ["r²SCAN finite-difference Γ-point phonons with their ground state (9 atoms, 1,029 k-points, spin-polarised): 9.3 min on 16 vCPUs (AMD EPYC)."]}}